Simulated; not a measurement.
{"formula": "C22H14N2", "space_group": "P-1", "property": "band gap under pressure", "method": {"name": "r²SCAN+rVV10, from cells of slightly less and more volume with the shape and atoms relaxed, at 0 K", "program": "dft", "known_error": "In our tests of r²SCAN on nine mostly stiff crystals without moments, the gap's dE/d ln V was on average 1.0 eV from the measured one and its dE/dP 7 meV per GPa, though a soft crystal's error per GPa can be many times that."}, "notes": ["Its molecules, chains or layers are only weakly bound to one another, so the modulus, and any slope per GPa, is rough.", "The remaining notes are on the crystal's structure and ground state.", "In a crystal of molecules, the gap in r²SCAN+rVV10 was typically 35 to 45% narrower than by G₀W₀ in our tests."], "structure": {"cell": {"a": 6.29, "b": 6.945, "c": 9.511, "alpha": 103.15, "beta": 99.68, "gamma": 91.79}, "sites": [["C", "2i", 0.0216, 0.4936, 0.3558], ["C", "2i", 0.0632, 1.0022, 0.3177], ["C", "2i", 0.0942, 0.0625, 0.8068], ["C", "2i", 0.1373, 0.7465, 0.0713], ["C", "2i", 0.1815, 0.5532, 0.6132], ["C", "2i", 0.2, 0.5454, 0.467], ["C", "2i", 0.2695, 0.9318, 0.3176], ["C", "2i", 0.3067, 0.8028, 0.189], ["C", "2i", 0.3643, 0.6137, 0.727], ["C", "2i", 0.4318, 0.9826, 0.4447], ["C", "2i", 0.479, 0.3299, 0.1776], ["H", "2i", 0.0399, 0.4874, 0.2437], ["H", "2i", 0.0271, 0.1038, 0.4138], ["H", "2i", 0.1634, 0.6442, 0.9721], ["H", "2i", 0.2547, 0.0085, 0.8091], ["H", "2i", 0.3555, 0.5808, 0.4413], ["H", "2i", 0.3369, 0.2808, 0.0938], ["H", "2i", 0.4627, 0.743, 0.1831], ["N", "2i", 0.0613, 0.1904, 0.9281]], "relaxed_in": "r²SCAN+rVV10", "starting_structure": "a measured one from the Crystallography Open Database"}, "values": {"gap_slope_with_pressure_meV_per_GPa": -161, "gap_slope_with_log_volume_eV": 1.48, "least_direct_gap_slope_with_log_volume_eV": 1.42, "hydrostatic_bulk_modulus_GPa": 9.2}, "ground_state": {"method": "r²SCAN+rVV10", "program": "dft", "energy_above_hull_meV_per_atom": 356, "band_gap_eV": 2.53, "magnetic_order": "none"}, "notes_on_the_results": {"notes": ["With 2% less and more volume (steps of 0.02 in ln V), and the shape and atoms relaxed, the pressure changes by +0.20 and −0.17 GPa, which is a bulk modulus of 9.2 GPa. Each 1% of volume changes a by 0.07%, b by 0.60% and c by 0.45%, and the angles too.", "The r²SCAN+rVV10 gap changes by −31 meV when squeezed and by +29 meV when stretched, so dE/d ln V is 1.48 eV and dE/dP is −161.2 meV per GPa.", "The least direct gap changes by −30 meV when squeezed and by +27 meV when stretched, so its dE/d ln V is 1.42 eV and its dE/dP is −154.3 meV per GPa.", "The remaining notes are on the crystal's structure and ground state.", "Its volume ends 7% smaller than in the measured structure from which it began. The calculation leaves out thermal and zero-point expansion."]}, "run_times": {"this_property": ["r²SCAN+rVV10 relaxation in a fixed cell, 11 runs (38 atoms, 112 k-points): from 20 s (1 step) to 70 s (4 steps) on 16 vCPUs, summing to 9.4 min.", "r²SCAN+rVV10 single point with band energies, 3 runs (38 atoms, 30 k-points): from 7 s to 13 s (both of those: bands at 78 k-points) on 16 vCPUs, summing to 32 s.", "Together these used 2.7 vCPU-hours."]}}